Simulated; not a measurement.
{"material": "Ni₃Si on GaSb(110)", "family": "metallic compounds on III–V and II–VI semiconductors", "design": {"semiconductor": "GaSb", "face": "(110)", "contact": "Ni3Si"}, "name": "Ni₃Si on GaSb(110)", "semiconductor": "GaSb", "semiconductor_face": "(110)", "contact": "Ni3Si", "contact_structure": "Cu₃Au type", "contact_space_group": "Pm-3m", "spin": "none, so any magnetic order is left out", "terminating_element": null, "segregated_element": null, "method": "Periodic cells of alternating semiconductor and contact, each with two interfaces and its own orientation of the contact, which takes the strain. The learned potential PET-MAD chose each cell's endings and arrangement. Our DFT code then relaxed all but the semiconductor's middle in r²SCAN (PAW, 480 eV). A barrier joins r²SCAN's Fermi level to the bulk's HSE06 band edges through the electrostatic potential in that middle, with spin–orbit coupling in the valence edge. It and the interface energy are means of the cell's two interfaces. The interface energy is against the bulk semiconductor and the strained contact, whose strain energy is the learned potential's, at the chemical potentials given, and against the pure element for any added atoms. A relaxation has settled once its forces are under 0.12 eV/Å and the next step promises under 0.03 eV, or once they are under 0.35 eV/Å and two steps have gained under 0.03 eV.", "check_against_measurements": {"summary": "This method failed its comparison with measurements on such contacts. Against 47 published barriers of cleanly laid contacts on III–V crystals, nearly all pure metals and two on an antimony-covered face, it was 0.30 eV off (root mean square), and 0.19 eV too low on average. The difference between two contacts on one crystal was 0.22 eV off, which is worse than the 0.17 eV of predicting none, though the difference between two semiconductors under one metal did beat that. These compounds, the ordered alloys and interface energies are unchecked. So these values are this method's, and aren't known to be a real contact's.", "properties": {}}, "notes": ["every interface is clean and at 0 K; the search lets the outer 3 to 4 Å of each crystal mix, which for a reactive metal can take up most or all of the contact, as that may be only 11 Å thick", "the search is short and can miss the lowest arrangement, and the barriers have no image lowering or band bending", "the k-mesh is shifted to leave out the zone's centre, so states at a band's very edge aren't sampled; a negative barrier means that the Fermi level lies in the band, and its size is rough", "VASP supplied the band edges' small steps from the k-mesh to the true extrema, and the spin–orbit shift"], "caution": "Some of these results are doubtful; see the notes after them.", "electron_barrier_eV": 0.23, "hole_barrier_eV": 0.31, "hse06_band_gap_eV": 0.54, "interface_energy_J_per_m2": 0.97, "values_are": "means over the cells", "cells_without_a_result": 0, "barrier_standard_error_eV": 0.11, "barrier_standard_error_is": "from these cells' scatter", "chemical_potentials_against_the_elements_eV": {"Ga": -0.23, "Sb": -0.23, "Ni": -0.29, "Si": -0.87}, "cells": [{"contact_face": "(110)", "contact_strains_percent": [2.2, 2.2], "area_angstrom2": 53.2, "formula": "Ga26Ni51Sb24Si15", "electron_barrier_eV": 0.17, "hole_barrier_eV": 0.37, "interface_energy_J_per_m2": 0.85, "k_mesh": [4, 4, 1], "largest_force_eV_per_angstrom": 0.021, "relaxation_settled": true, "thickest_mixed_layer_angstrom": 0.0, "contact_atoms": 66, "contact_atoms_over_3.6_angstrom_from_the_semiconductors": 42, "structure_from_the_learned_potential": {"lattice_angstrom": [[0.0, 6.132, 0.0], [-8.672, 0.0, 0.0], [3.612, 1.015, 39.468]], "species": ["Ni", "Ni", "Ni", "Ni", "Ni", "Ni", "Ni", "Si", "Si", "Ni", "Ni", "Si", "Ni", "Ni", "Ni", "Ni", "Ni", "Ni", "Ga", "Ga", "Ga", "Sb", "Sb", "Sb", "Sb", "Ga", "Ga", "Ga", "Sb", "Sb", "Ga", "Sb", "Ga", "Sb", "Ga", "Sb", "Sb", "Ga", "Ga", "Sb", "Sb", "Ga", "Ga", "Sb", "Sb", "Ga", "Ga", "Sb", "Sb", "Ga", "Ga", "Sb", "Sb", "Ga", "Ga", "Sb", "Sb", "Ga", "Ga", "Ga", "Ga", "Sb", "Sb", "Sb", "Sb", "Ga", "Ga", "Ga", "Ni", "Ni", "Ni", "Ni", "Ni", "Ni", "Si", "Ni", "Ni", "Si", "Si", "Ni", "Ni", "Ni", "Ni", "Ni", "Ni", "Ni", "Ni", "Ni", "Ni", "Si", "Si", "Si", "Ni", "Ni", "Ni", "Ni", "Ni", "Ni", "Ni", "Ni", "Ni", "Si", "Si", "Si", "Ni", "Ni", "Ni", "Ni", "Ni", "Ni", "Ni", "Ni", "Ni", "Si", "Si", "Si"], "cartesian_positions_angstrom": [[-7.644, 0.654, -18.306], [-3.301, 0.681, -18.295], [-4.718, 2.729, -18.258], [-0.385, 2.728, -18.255], [-6.225, 4.74, -18.231], [-1.869, 4.739, -18.238], [-1.136, 0.685, -17.171], [-8.377, 4.732, -17.144], [-2.545, 2.725, -17.121], [-4.056, 4.825, -17.084], [-6.875, 2.618, -17.08], [-5.462, 0.674, -16.976], [-7.67, 0.534, -15.885], [-3.28, 0.733, -15.863], [-4.643, 2.771, -15.828], [-6.276, 4.66, -15.773], [-0.363, 2.765, -15.764], [-1.851, 4.736, -15.732], [-1.119, 0.727, -14.769], [-6.662, 2.322, -14.648], [-2.649, 2.727, -14.412], [-4.204, 5.018, -14.363], [-8.279, 4.679, -14.13], [-6.483, 1.591, -12.021], [-2.176, 1.588, -11.945], [-4.334, 0.036, -11.902], [-8.624, 0.044, -11.848], [-6.499, 3.074, -9.795], [-4.334, 4.599, -9.775], [0.007, 4.606, -9.734], [-2.157, 3.089, -9.736], [-6.498, 1.545, -7.611], [-4.339, 6.132, -7.59], [-2.168, 1.529, -7.591], [-8.662, 6.147, -7.57], [-4.336, 4.599, -5.42], [0.0, 4.599, -5.42], [-2.168, 3.066, -5.42], [-6.504, 3.066, -5.42], [-2.168, 1.533, -3.252], [-6.504, 1.533, -3.252], [0.0, 0.0, -3.252], [-4.336, 0.0, -3.252], [0.0, 4.599, -1.084], [-4.336, 4.599, -1.084], [-6.504, 3.066, -1.084], [-2.168, 3.066, -1.084], [-6.504, 1.533, 1.084], [-2.168, 1.533, 1.084], [-4.336, 0.0, 1.084], [0.0, 0.0, 1.084], [-4.336, 4.599, 3.252], [0.0, 4.599, 3.252], [-2.168, 3.066, 3.252], [-6.504, 3.066, 3.252], [-2.168, 1.533, 5.42], [-6.504, 1.533, 5.42], [0.0, 0.0, 5.42], [-4.336, 0.0, 5.42], [-2.113, 3.118, 7.521], [-6.515, 3.092, 7.558], [-4.356, 4.635, 7.621], [-8.65, 4.665, 7.671], [-1.776, 1.609, 9.795], [-6.381, 1.947, 10.021], [-4.825, 5.79, 10.077], [-0.158, 5.38, 10.312], [-3.291, 3.791, 10.433], [-4.024, 1.668, 11.394], [-2.535, 5.826, 11.432], [-8.445, 1.595, 11.444], [-6.817, 5.834, 11.497], [-5.454, 3.792, 11.526], [-1.17, 3.599, 11.549], [-7.634, 3.734, 12.644], [-0.374, 5.681, 12.748], [-6.226, 1.751, 12.751], [-4.716, 5.786, 12.786], [-1.873, 1.661, 12.815], [-3.307, 3.747, 12.834], [-4.036, 1.667, 13.897], [-8.394, 1.666, 13.899], [-2.553, 5.787, 13.928], [-6.89, 5.788, 13.928], [-5.47, 3.74, 13.957], [-1.14, 3.713, 13.97], [-7.639, 3.723, 15.115], [-4.735, 5.769, 15.164], [-1.864, 1.682, 15.18], [-6.199, 1.687, 15.129], [-3.298, 3.728, 15.184], [-0.396, 5.766, 15.145], [-5.478, 3.729, 16.367], [-2.575, 5.77, 16.366], [-8.351, 1.677, 16.333], [-4.034, 1.692, 16.338], [-1.121, 3.722, 16.377], [-6.917, 5.763, 16.353], [-6.194, 1.677, 17.555], [-3.299, 3.728, 17.577], [-0.41, 5.77, 17.57], [-4.743, 5.77, 17.564], [-1.852, 1.682, 17.588], [-7.634, 3.725, 17.552], [-4.012, 1.675, 18.754], [-1.133, 3.726, 18.792], [-6.923, 5.773, 18.783], [-2.567, 5.768, 18.799], [-8.37, 1.687, 18.758], [-5.465, 3.716, 18.783], [-4.756, 5.769, 19.958], [-1.857, 1.681, 20.019], [-7.626, 3.723, 19.969], [-3.286, 3.723, 19.997], [-0.416, 5.777, 20.001], [-6.191, 1.678, 19.949]]}, "structure_relaxed_in_r2scan": {"lattice_angstrom": [[0.0, 6.132, 0.0], [-8.672, 0.0, 0.0], [3.612, 1.014, 39.46]], "species": ["Ni", "Ni", "Ni", "Ni", "Ni", "Ni", "Ni", "Si", "Si", "Ni", "Ni", "Si", "Ni", "Ni", "Ni", "Ni", "Ni", "Ni", "Ga", "Ga", "Ga", "Sb", "Sb", "Sb", "Sb", "Ga", "Ga", "Ga", "Sb", "Sb", "Ga", "Sb", "Ga", "Sb", "Ga", "Sb", "Sb", "Ga", "Ga", "Sb", "Sb", "Ga", "Ga", "Sb", "Sb", "Ga", "Ga", "Sb", "Sb", "Ga", "Ga", "Sb", "Sb", "Ga", "Ga", "Sb", "Sb", "Ga", "Ga", "Ga", "Ga", "Sb", "Sb", "Sb", "Sb", "Ga", "Ga", "Ga", "Ni", "Ni", "Ni", "Ni", "Ni", "Ni", "Si", "Ni", "Ni", "Si", "Si", "Ni", "Ni", "Ni", "Ni", "Ni", "Ni", "Ni", "Ni", "Ni", "Ni", "Si", "Si", "Si", "Ni", "Ni", "Ni", "Ni", "Ni", "Ni", "Ni", "Ni", "Ni", "Si", "Si", "Si", "Ni", "Ni", "Ni", "Ni", "Ni", "Ni", "Ni", "Ni", "Ni", "Si", "Si", "Si"], "cartesian_positions_angstrom": [[-7.642, 0.661, -18.329], [-3.294, 0.675, -18.319], [-4.712, 2.722, -18.246], [-0.381, 2.74, -18.253], [-6.222, 4.748, -18.225], [-1.867, 4.732, -18.227], [-1.129, 0.681, -17.189], [-8.368, 4.744, -17.157], [-2.552, 2.713, -17.13], [-4.056, 4.822, -17.091], [-6.878, 2.63, -17.075], [-5.459, 0.678, -16.997], [-7.658, 0.539, -15.913], [-3.283, 0.754, -15.893], [-4.658, 2.769, -15.825], [-6.274, 4.673, -15.776], [-0.363, 2.774, -15.78], [-1.875, 4.711, -15.733], [-1.125, 0.716, -14.829], [-6.669, 2.31, -14.645], [-2.686, 2.705, -14.393], [-4.196, 5.047, -14.399], [-8.278, 4.683, -14.154], [-6.477, 1.575, -12.031], [-2.182, 1.607, -11.934], [-4.32, 0.018, -11.916], [-8.634, 0.043, -11.85], [-6.502, 3.064, -9.81], [-4.335, 4.594, -9.775], [0.006, 4.604, -9.729], [-2.16, 3.084, -9.721], [-6.495, 1.55, -7.611], [-4.342, 6.125, -7.597], [-2.168, 1.525, -7.582], [-8.656, 6.147, -7.571], [-4.336, 4.599, -5.42], [0.0, 4.599, -5.42], [-2.168, 3.066, -5.42], [-6.504, 3.066, -5.42], [-2.168, 1.533, -3.252], [-6.504, 1.533, -3.252], [0.0, 0.0, -3.252], [-4.336, 0.0, -3.252], [0.0, 4.599, -1.084], [-4.336, 4.599, -1.084], [-6.504, 3.066, -1.084], [-2.168, 3.066, -1.084], [-6.504, 1.533, 1.084], [-2.168, 1.533, 1.084], [-4.336, 0.0, 1.084], [0.0, 0.0, 1.084], [-4.336, 4.599, 3.252], [0.0, 4.599, 3.252], [-2.168, 3.066, 3.252], [-6.504, 3.066, 3.252], [-2.168, 1.533, 5.42], [-6.504, 1.533, 5.42], [0.0, 0.0, 5.42], [-4.336, 0.0, 5.42], [-2.116, 3.119, 7.525], [-6.509, 3.076, 7.573], [-4.359, 4.649, 7.613], [-8.643, 4.665, 7.675], [-1.775, 1.613, 9.817], [-6.37, 1.975, 10.058], [-4.864, 5.768, 10.059], [-0.165, 5.372, 10.305], [-3.293, 3.781, 10.491], [-4.043, 1.641, 11.388], [-2.534, 5.836, 11.452], [-8.445, 1.598, 11.436], [-6.833, 5.822, 11.5], [-5.451, 3.812, 11.551], [-1.153, 3.6, 11.573], [-7.627, 3.74, 12.661], [-0.378, 5.69, 12.744], [-6.225, 1.748, 12.748], [-4.724, 5.77, 12.793], [-1.866, 1.67, 12.821], [-3.296, 3.742, 12.851], [-4.035, 1.657, 13.877], [-8.392, 1.68, 13.881], [-2.549, 5.795, 13.932], [-6.887, 5.789, 13.925], [-5.466, 3.736, 13.975], [-1.138, 3.718, 13.99], [-7.634, 3.727, 15.123], [-4.737, 5.775, 15.162], [-1.862, 1.684, 15.177], [-6.2, 1.691, 15.131], [-3.296, 3.729, 15.198], [-0.396, 5.768, 15.143], [-5.478, 3.738, 16.378], [-2.577, 5.77, 16.363], [-8.346, 1.674, 16.312], [-4.036, 1.702, 16.316], [-1.113, 3.718, 16.387], [-6.917, 5.765, 16.352], [-6.19, 1.678, 17.547], [-3.297, 3.729, 17.576], [-0.409, 5.774, 17.562], [-4.744, 5.77, 17.558], [-1.85, 1.684, 17.579], [-7.633, 3.726, 17.549], [-4.003, 1.67, 18.73], [-1.136, 3.732, 18.798], [-6.924, 5.778, 18.786], [-2.564, 5.768, 18.795], [-8.372, 1.698, 18.735], [-5.461, 3.711, 18.788], [-4.753, 5.771, 19.947], [-1.854, 1.681, 20.001], [-7.626, 3.728, 19.96], [-3.285, 3.723, 19.992], [-0.416, 5.779, 19.983], [-6.191, 1.678, 19.924]]}}, {"contact_face": "(100)", "contact_strains_percent": [2.2, -3.6], "area_angstrom2": 106.4, "formula": "Ga50Ni125Sb49Si36", "electron_barrier_eV": 0.08, "hole_barrier_eV": 0.46, "interface_energy_J_per_m2": 0.96, "k_mesh": [4, 4, 1], "largest_force_eV_per_angstrom": 0.051, "relaxation_settled": true, "thickest_mixed_layer_angstrom": 0.5, "contact_atoms": 161, "contact_atoms_over_3.6_angstrom_from_the_semiconductors": 108, "structure_from_the_learned_potential": {"lattice_angstrom": [[8.672, 6.132, 0.0], [-8.672, 6.132, 0.0], [4.763, 0.528, 41.906]], "species": ["Ni", "Ni", "Si", "Si", "Ni", "Ni", "Ni", "Ni", "Ni", "Ni", "Ni", "Si", "Si", "Si", "Si", "Si", "Si", "Si", "Ni", "Ni", "Ni", "Ni", "Ni", "Ni", "Ni", "Ni", "Ni", "Ni", "Ni", "Ni", "Ni", "Ni", "Ni", "Ni", "Ni", "Sb", "Ga", "Ga", "Ga", "Ga", "Sb", "Sb", "Ga", "Sb", "Ni", "Ga", "Sb", "Ga", "Sb", "Sb", "Sb", "Ga", "Ga", "Sb", "Sb", "Ga", "Sb", "Ga", "Ga", "Ga", "Sb", "Sb", "Sb", "Sb", "Sb", "Ga", "Ga", "Ga", "Ga", "Sb", "Sb", "Sb", "Sb", "Ga", "Ga", "Ga", "Ga", "Sb", "Sb", "Sb", "Sb", "Ga", "Ga", "Ga", "Ga", "Sb", "Sb", "Sb", "Sb", "Ga", "Ga", "Ga", "Ga", "Sb", "Sb", "Sb", "Sb", "Ga", "Ga", "Ga", "Ga", "Sb", "Sb", "Sb", "Sb", "Ga", "Ga", "Ga", "Ga", "Ga", "Ga", "Sb", "Sb", "Ga", "Sb", "Ga", "Sb", "Ga", "Ga", "Ga", "Sb", "Sb", "Sb", "Sb", "Ga", "Sb", "Sb", "Ga", "Sb", "Sb", "Sb", "Ga", "Ga", "Ga", "Ga", "Ni", "Ni", "Ni", "Ni", "Ni", "Ni", "Ni", "Ni", "Ni", "Ni", "Ni", "Ni", "Ni", "Ni", "Ni", "Ni", "Ni", "Si", "Si", "Si", "Si", "Si", "Si", "Si", "Ni", "Ni", "Ni", "Ni", "Ni", "Ni", "Ni", "Si", "Si", "Ni", "Ni", "Ni", "Ni", "Ni", "Ni", "Ni", "Ni", "Ni", "Ni", "Ni", "Ni", "Ni", "Ni", "Ni", "Ni", "Ni", "Ni", "Ni", "Ni", "Si", "Si", "Si", "Si", "Si", "Si", "Si", "Si", "Si", "Ni", "Ni", "Ni", "Ni", "Ni", "Ni", "Ni", "Ni", "Ni", "Ni", "Ni", "Ni", "Ni", "Ni", "Ni", "Ni", "Ni", "Ni", "Ni", "Ni", "Ni", "Ni", "Ni", "Ni", "Ni", "Ni", "Ni", "Si", "Si", "Si", "Si", "Si", "Si", "Si", "Si", "Si", "Ni", "Ni", "Ni", "Ni", "Ni", "Ni", "Ni", "Ni", "Ni", "Ni", "Ni", "Ni", "Ni", "Ni", "Ni", "Ni", "Ni", "Ni", "Ni", "Ni", "Ni", "Ni", "Ni", "Ni", "Ni", "Ni", "Ni"], "cartesian_positions_angstrom": [[-7.303, 7.116, -15.696], [3.28, 3.639, -15.676], [7.695, 6.713, -15.694], [4.673, 8.832, -15.692], [-4.422, 5.057, -15.67], [5.314, 6.572, -15.68], [-0.606, 10.498, -15.662], [-2.465, 7.819, -15.649], [0.368, 5.753, -15.635], [2.37, 8.42, -15.649], [-1.63, 2.824, -15.637], [-4.874, 7.45, -15.608], [-0.079, 8.12, -15.594], [0.814, 3.313, -15.588], [1.849, 10.818, -15.592], [2.865, 6.103, -15.583], [5.706, 4.089, -15.562], [-2.001, 5.37, -15.54], [4.282, 5.101, -14.039], [1.813, 4.683, -13.992], [0.468, 11.817, -13.976], [-5.822, 6.109, -13.959], [-3.076, 3.933, -13.963], [2.272, 2.316, -13.928], [1.442, 7.049, -13.921], [-3.413, 6.396, -13.92], [0.83, 9.427, -13.906], [-0.636, 4.253, -13.92], [-1.004, 6.804, -13.888], [3.222, 9.859, -13.893], [-3.975, 8.797, -13.897], [-1.588, 9.272, -13.87], [-0.15, 1.855, -13.877], [6.68, 5.701, -13.836], [4.115, 7.55, -13.77], [-2.09, 2.29, -12.438], [3.282, 3.764, -12.335], [0.362, 5.713, -12.303], [-0.602, 10.673, -12.271], [-4.442, 5.127, -12.263], [2.383, 8.327, -12.104], [-2.466, 7.796, -12.071], [5.067, 6.001, -12.056], [-7.205, 6.938, -12.02], [0.971, 3.318, -11.96], [2.136, 3.132, -9.883], [-0.046, 4.725, -9.852], [-2.179, 3.129, -9.831], [4.432, 4.689, -9.741], [-4.355, 4.63, -9.681], [-0.087, 10.6, -9.681], [-2.241, 9.071, -9.658], [2.169, 9.243, -9.626], [2.156, 1.592, -7.676], [-2.134, 1.587, -7.653], [-0.004, 0.033, -7.591], [2.194, 7.636, -7.567], [0.033, 6.136, -7.562], [-4.386, 6.173, -7.537], [4.393, 6.185, -7.534], [-2.187, 7.589, -7.524], [-4.336, 4.599, -5.42], [0.0, 10.731, -5.42], [0.0, 4.599, -5.42], [4.336, 4.599, -5.42], [-2.168, 9.198, -5.42], [2.168, 3.066, -5.42], [2.168, 9.198, -5.42], [-2.168, 3.066, -5.42], [-2.168, 7.665, -3.252], [2.168, 1.533, -3.252], [2.168, 7.665, -3.252], [-2.168, 1.533, -3.252], [0.0, 0.0, -3.252], [4.336, 6.132, -3.252], [-4.336, 6.132, -3.252], [0.0, 6.132, -3.252], [0.0, 10.731, -1.084], [4.336, 4.599, -1.084], [-4.336, 4.599, -1.084], [0.0, 4.599, -1.084], [2.168, 3.066, -1.084], [-2.168, 3.066, -1.084], [-2.168, 9.198, -1.084], [2.168, 9.198, -1.084], [2.168, 1.533, 1.084], [-2.168, 1.533, 1.084], [-2.168, 7.665, 1.084], [2.168, 7.665, 1.084], [4.336, 6.132, 1.084], [0.0, 6.132, 1.084], [-8.672, 6.132, 1.084], [-4.336, 6.132, 1.084], [4.336, 4.599, 3.252], [0.0, 4.599, 3.252], [0.0, 10.731, 3.252], [-4.336, 4.599, 3.252], [-2.168, 3.066, 3.252], [2.168, 9.198, 3.252], [2.168, 3.066, 3.252], [-2.168, 9.198, 3.252], [-2.168, 1.533, 5.42], [2.168, 7.665, 5.42], [2.168, 1.533, 5.42], [-2.168, 7.665, 5.42], [0.0, 6.132, 5.42], [-4.336, 6.132, 5.42], [4.336, 6.132, 5.42], [0.0, 0.0, 5.42], [2.137, 9.271, 7.506], [-2.087, 3.131, 7.519], [-4.321, 4.544, 7.536], [-0.078, 10.69, 7.565], [-2.232, 9.187, 7.591], [0.062, 4.635, 7.605], [2.167, 3.036, 7.653], [4.327, 4.637, 7.679], [4.445, 6.516, 9.581], [0.047, 6.272, 9.674], [-4.377, 5.996, 9.698], [2.18, 7.855, 9.734], [-2.255, 7.583, 9.755], [-1.943, 1.758, 9.764], [-6.597, 7.428, 9.776], [-0.124, 12.048, 9.815], [-0.518, 10.401, 12.13], [4.894, 5.929, 12.145], [-1.431, 3.029, 12.144], [-4.436, 4.859, 12.165], [3.267, 3.414, 12.208], [0.31, 5.5, 12.225], [2.252, 8.369, 12.346], [-7.386, 7.037, 12.367], [-2.568, 7.734, 12.385], [6.129, 7.644, 13.863], [6.629, 5.299, 13.948], [-3.026, 3.817, 13.976], [3.741, 7.301, 13.998], [-5.907, 5.946, 14.004], [-3.49, 6.261, 14.0], [1.318, 6.95, 14.003], [3.226, 9.677, 14.015], [-0.196, 1.808, 14.021], [-1.109, 6.619, 14.018], [0.379, 11.738, 14.015], [0.827, 9.337, 14.022], [1.793, 4.538, 14.033], [-1.579, 9.022, 14.041], [-0.653, 4.173, 14.065], [-3.997, 8.627, 14.094], [2.243, 2.161, 14.094], [4.191, 4.877, 14.198], [-2.061, 5.223, 15.692], [1.806, 10.701, 15.694], [-0.138, 7.966, 15.693], [0.789, 3.187, 15.72], [2.752, 5.938, 15.722], [-4.951, 7.266, 15.73], [-3.0, 10.025, 15.726], [2.27, 8.297, 15.762], [5.268, 6.373, 15.784], [-4.449, 4.91, 15.783], [-0.624, 10.384, 15.777], [-1.665, 2.784, 15.788], [-2.536, 7.604, 15.779], [0.357, 5.582, 15.78], [4.601, 8.705, 15.793], [7.65, 6.559, 15.806], [-7.358, 6.932, 15.81], [3.184, 3.511, 15.826], [-3.025, 3.889, 17.526], [-1.102, 6.594, 17.499], [0.826, 9.33, 17.484], [-0.136, 1.84, 17.517], [1.782, 4.558, 17.524], [3.718, 7.285, 17.504], [-5.918, 5.914, 17.517], [-3.985, 8.657, 17.498], [6.606, 5.239, 17.53], [-3.511, 6.271, 17.525], [-1.575, 8.986, 17.49], [0.349, 11.705, 17.547], [-0.625, 4.211, 17.485], [1.306, 6.944, 17.51], [3.227, 9.675, 17.513], [2.272, 2.165, 17.548], [4.204, 4.917, 17.461], [6.13, 7.636, 17.605], [-2.063, 5.251, 19.265], [-0.13, 7.961, 19.246], [1.787, 10.685, 19.268], [0.836, 3.198, 19.268], [2.748, 5.925, 19.254], [4.684, 8.647, 19.268], [-4.946, 7.29, 19.256], [-3.026, 10.007, 19.258], [7.572, 6.605, 19.274], [-4.478, 4.896, 19.266], [-2.53, 7.642, 19.262], [-0.628, 10.321, 19.264], [-1.558, 2.886, 19.284], [0.329, 5.572, 19.259], [2.269, 8.309, 19.258], [-7.363, 6.948, 19.278], [3.253, 3.553, 19.258], [5.139, 6.239, 19.267], [-3.031, 3.873, 21.011], [-1.095, 6.61, 21.015], [0.821, 9.32, 21.021], [-0.141, 1.833, 21.026], [1.792, 4.563, 21.005], [3.716, 7.284, 21.019], [-5.916, 5.921, 21.01], [-3.989, 8.65, 21.012], [6.606, 5.238, 21.017], [-3.506, 6.262, 21.0], [-1.58, 8.993, 21.041], [0.338, 11.701, 20.987], [-0.615, 4.226, 21.041], [1.309, 6.942, 21.003], [3.231, 9.665, 21.016], [2.275, 2.18, 21.029], [4.202, 4.905, 21.011], [6.119, 7.616, 21.011], [-2.057, 5.238, 22.76], [-0.134, 7.974, 22.783], [1.8, 10.681, 22.758], [0.833, 3.206, 22.757], [2.753, 5.929, 22.771], [4.679, 8.636, 22.783], [-4.957, 7.28, 22.75], [-3.01, 10.013, 22.774], [7.552, 6.595, 22.776], [-4.459, 4.894, 22.757], [-2.554, 7.608, 22.757], [-0.599, 10.389, 22.781], [-1.605, 2.852, 22.764], [0.362, 5.596, 22.773], [2.268, 8.296, 22.764], [-7.394, 6.894, 22.745], [3.262, 3.585, 22.754], [5.149, 6.237, 22.788], [-3.02, 3.874, 24.545], [-1.105, 6.597, 24.515], [0.847, 9.352, 24.518], [-0.144, 1.828, 24.48], [1.802, 4.572, 24.531], [3.701, 7.263, 24.531], [-5.929, 5.91, 24.497], [-3.992, 8.643, 24.492], [6.598, 5.237, 24.558], [-3.508, 6.248, 24.508], [-1.575, 8.984, 24.476], [0.346, 11.734, 24.582], [-0.621, 4.217, 24.502], [1.303, 6.964, 24.536], [3.251, 9.659, 24.496], [2.27, 2.177, 24.386], [4.187, 4.871, 24.592], [6.116, 7.619, 24.526]]}, "structure_relaxed_in_r2scan": {"lattice_angstrom": [[8.672, 6.132, 0.0], [-8.672, 6.132, 0.0], [4.775, 0.551, 41.89]], "species": ["Ni", "Ni", "Si", "Si", "Ni", "Ni", "Ni", "Ni", "Ni", "Ni", "Ni", "Si", "Si", "Si", "Si", "Si", "Si", "Si", "Ni", "Ni", "Ni", "Ni", "Ni", "Ni", "Ni", "Ni", "Ni", "Ni", "Ni", "Ni", "Ni", "Ni", "Ni", "Ni", "Ni", "Sb", "Ga", "Ga", "Ga", "Ga", "Sb", "Sb", "Ga", "Sb", "Ni", "Ga", "Sb", "Ga", "Sb", "Sb", "Sb", "Ga", "Ga", "Sb", "Sb", "Ga", "Sb", "Ga", "Ga", "Ga", "Sb", "Sb", "Sb", "Sb", "Sb", "Ga", "Ga", "Ga", "Ga", "Sb", "Sb", "Sb", "Sb", "Ga", "Ga", "Ga", "Ga", "Sb", "Sb", "Sb", "Sb", "Ga", "Ga", "Ga", "Ga", "Sb", "Sb", "Sb", "Sb", "Ga", "Ga", "Ga", "Ga", "Sb", "Sb", "Sb", "Sb", "Ga", "Ga", "Ga", "Ga", "Sb", "Sb", "Sb", "Sb", "Ga", "Ga", "Ga", "Ga", "Ga", "Ga", "Sb", "Sb", "Ga", "Sb", "Ga", "Sb", "Ga", "Ga", "Ga", "Sb", "Sb", "Sb", "Sb", "Ga", "Sb", "Sb", "Ga", "Sb", "Sb", "Sb", "Ga", "Ga", "Ga", "Ga", "Ni", "Ni", "Ni", "Ni", "Ni", "Ni", "Ni", "Ni", "Ni", "Ni", "Ni", "Ni", "Ni", "Ni", "Ni", "Ni", "Ni", "Si", "Si", "Si", "Si", "Si", "Si", "Si", "Ni", "Ni", "Ni", "Ni", "Ni", "Ni", "Ni", "Si", "Si", "Ni", "Ni", "Ni", "Ni", "Ni", "Ni", "Ni", "Ni", "Ni", "Ni", "Ni", "Ni", "Ni", "Ni", "Ni", "Ni", "Ni", "Ni", "Ni", "Ni", "Si", "Si", "Si", "Si", "Si", "Si", "Si", "Si", "Si", "Ni", "Ni", "Ni", "Ni", "Ni", "Ni", "Ni", "Ni", "Ni", "Ni", "Ni", "Ni", "Ni", "Ni", "Ni", "Ni", "Ni", "Ni", "Ni", "Ni", "Ni", "Ni", "Ni", "Ni", "Ni", "Ni", "Ni", "Si", "Si", "Si", "Si", "Si", "Si", "Si", "Si", "Si", "Ni", "Ni", "Ni", "Ni", "Ni", "Ni", "Ni", "Ni", "Ni", "Ni", "Ni", "Ni", "Ni", "Ni", "Ni", "Ni", "Ni", "Ni", "Ni", "Ni", "Ni", "Ni", "Ni", "Ni", "Ni", "Ni", "Ni"], "cartesian_positions_angstrom": [[-7.321, 7.111, -15.683], [3.267, 3.616, -15.667], [7.686, 6.691, -15.696], [4.654, 8.813, -15.683], [-4.431, 5.038, -15.648], [5.313, 6.568, -15.652], [-0.603, 10.482, -15.646], [-2.475, 7.801, -15.634], [0.356, 5.744, -15.614], [2.354, 8.415, -15.628], [-1.651, 2.784, -15.612], [-4.887, 7.435, -15.6], [-0.089, 8.104, -15.583], [0.8, 3.298, -15.579], [1.843, 10.805, -15.595], [2.849, 6.09, -15.572], [5.699, 4.068, -15.554], [-2.012, 5.353, -15.526], [4.273, 5.09, -14.041], [1.801, 4.666, -13.986], [0.476, 11.814, -13.973], [-5.826, 6.099, -13.937], [-3.105, 3.913, -13.94], [2.266, 2.292, -13.932], [1.439, 7.032, -13.895], [-3.415, 6.378, -13.9], [0.828, 9.414, -13.892], [-0.652, 4.244, -13.906], [-1.01, 6.798, -13.86], [3.214, 9.858, -13.872], [-3.977, 8.78, -13.884], [-1.588, 9.247, -13.866], [-0.148, 1.838, -13.85], [6.71, 5.633, -13.852], [4.028, 7.542, -13.769], [-2.063, 2.329, -12.411], [3.27, 3.749, -12.368], [0.361, 5.692, -12.3], [-0.564, 10.643, -12.276], [-4.447, 5.131, -12.245], [2.339, 8.365, -12.105], [-2.492, 7.801, -12.074], [5.09, 6.048, -12.12], [-7.213, 6.933, -12.02], [0.966, 3.297, -11.944], [2.158, 3.209, -9.878], [-0.028, 4.766, -9.833], [-2.138, 3.143, -9.827], [4.469, 4.741, -9.769], [-4.345, 4.614, -9.679], [-0.094, 10.572, -9.683], [-2.26, 9.06, -9.651], [2.173, 9.236, -9.605], [2.165, 1.609, -7.692], [-2.125, 1.594, -7.64], [-0.001, 0.024, -7.616], [2.203, 7.629, -7.544], [0.034, 6.142, -7.556], [-4.385, 6.168, -7.551], [4.405, 6.179, -7.538], [-2.189, 7.586, -7.506], [-4.336, 4.599, -5.42], [0.0, 10.731, -5.42], [0.0, 4.599, -5.42], [4.336, 4.599, -5.42], [-2.168, 9.198, -5.42], [2.168, 3.066, -5.42], [2.168, 9.198, -5.42], [-2.168, 3.066, -5.42], [-2.168, 7.665, -3.252], [2.168, 1.533, -3.252], [2.168, 7.665, -3.252], [-2.168, 1.533, -3.252], [0.0, 0.0, -3.252], [4.336, 6.132, -3.252], [-4.336, 6.132, -3.252], [0.0, 6.132, -3.252], [0.0, 10.731, -1.084], [4.336, 4.599, -1.084], [-4.336, 4.599, -1.084], [0.0, 4.599, -1.084], [2.168, 3.066, -1.084], [-2.168, 3.066, -1.084], [-2.168, 9.198, -1.084], [2.168, 9.198, -1.084], [2.168, 1.533, 1.084], [-2.168, 1.533, 1.084], [-2.168, 7.665, 1.084], [2.168, 7.665, 1.084], [4.336, 6.132, 1.084], [0.0, 6.132, 1.084], [-8.672, 6.132, 1.084], [-4.336, 6.132, 1.084], [4.336, 4.599, 3.252], [0.0, 4.599, 3.252], [0.0, 10.731, 3.252], [-4.336, 4.599, 3.252], [-2.168, 3.066, 3.252], [2.168, 9.198, 3.252], [2.168, 3.066, 3.252], [-2.168, 9.198, 3.252], [-2.168, 1.533, 5.42], [2.168, 7.665, 5.42], [2.168, 1.533, 5.42], [-2.168, 7.665, 5.42], [0.0, 6.132, 5.42], [-4.336, 6.132, 5.42], [4.336, 6.132, 5.42], [0.0, 0.0, 5.42], [2.139, 9.258, 7.527], [-2.082, 3.117, 7.532], [-4.318, 4.535, 7.524], [-0.087, 10.668, 7.539], [-2.236, 9.162, 7.603], [0.067, 4.619, 7.586], [2.169, 3.006, 7.681], [4.33, 4.623, 7.662], [4.45, 6.492, 9.574], [0.041, 6.248, 9.661], [-4.39, 5.986, 9.694], [2.175, 7.832, 9.748], [-2.263, 7.571, 9.769], [-1.953, 1.764, 9.787], [-6.634, 7.385, 9.781], [-0.157, 12.028, 9.784], [-0.519, 10.418, 12.135], [4.895, 5.973, 12.16], [-1.372, 2.991, 12.174], [-4.469, 4.898, 12.188], [3.251, 3.421, 12.222], [0.294, 5.554, 12.246], [2.25, 8.372, 12.348], [-7.348, 7.061, 12.384], [-2.53, 7.748, 12.394], [6.117, 7.642, 13.885], [6.63, 5.314, 13.931], [-3.022, 3.818, 13.944], [3.741, 7.302, 13.997], [-5.897, 5.958, 14.013], [-3.477, 6.265, 13.985], [1.327, 6.96, 13.994], [3.232, 9.679, 14.006], [-0.2, 1.812, 14.006], [-1.1, 6.642, 14.023], [0.385, 11.748, 14.003], [0.826, 9.347, 14.012], [1.793, 4.547, 14.018], [-1.578, 9.047, 14.048], [-0.651, 4.197, 14.045], [-4.001, 8.627, 14.07], [2.246, 2.178, 14.118], [4.185, 4.871, 14.172], [-2.062, 5.236, 15.698], [1.805, 10.704, 15.692], [-0.135, 7.978, 15.708], [0.796, 3.196, 15.731], [2.749, 5.935, 15.731], [-4.949, 7.273, 15.747], [-3.006, 10.023, 15.725], [2.273, 8.299, 15.742], [5.245, 6.338, 15.766], [-4.438, 4.913, 15.757], [-0.622, 10.408, 15.76], [-1.64, 2.82, 15.765], [-2.546, 7.608, 15.762], [0.358, 5.582, 15.762], [4.609, 8.705, 15.798], [7.642, 6.57, 15.812], [-7.372, 6.929, 15.794], [3.205, 3.537, 15.818], [-3.019, 3.895, 17.505], [-1.101, 6.598, 17.483], [0.831, 9.343, 17.463], [-0.137, 1.848, 17.504], [1.786, 4.563, 17.516], [3.719, 7.286, 17.49], [-5.919, 5.914, 17.497], [-3.982, 8.666, 17.493], [6.604, 5.24, 17.515], [-3.512, 6.278, 17.526], [-1.574, 8.986, 17.472], [0.35, 11.714, 17.556], [-0.621, 4.218, 17.495], [1.308, 6.953, 17.501], [3.228, 9.677, 17.496], [2.273, 2.167, 17.52], [4.204, 4.922, 17.495], [6.132, 7.642, 17.551], [-2.061, 5.251, 19.264], [-0.128, 7.966, 19.241], [1.784, 10.69, 19.268], [0.826, 3.205, 19.268], [2.756, 5.925, 19.256], [4.682, 8.651, 19.261], [-4.946, 7.289, 19.25], [-3.035, 10.017, 19.261], [7.574, 6.605, 19.268], [-4.481, 4.887, 19.253], [-2.522, 7.654, 19.254], [-0.636, 10.314, 19.254], [-1.573, 2.872, 19.275], [0.339, 5.587, 19.251], [2.273, 8.319, 19.249], [-7.352, 6.967, 19.268], [3.235, 3.533, 19.255], [5.162, 6.273, 19.259], [-3.033, 3.873, 21.008], [-1.09, 6.619, 21.007], [0.82, 9.321, 21.013], [-0.142, 1.835, 21.016], [1.792, 4.567, 21.002], [3.721, 7.29, 21.013], [-5.914, 5.927, 21.0], [-3.989, 8.651, 21.003], [6.609, 5.244, 21.015], [-3.504, 6.263, 20.981], [-1.58, 8.999, 21.047], [0.34, 11.703, 20.968], [-0.616, 4.231, 21.021], [1.314, 6.947, 20.998], [3.23, 9.67, 21.017], [2.274, 2.184, 21.042], [4.206, 4.912, 20.985], [6.12, 7.619, 21.028], [-2.058, 5.241, 22.748], [-0.134, 7.977, 22.778], [1.803, 10.683, 22.752], [0.834, 3.208, 22.751], [2.747, 5.934, 22.767], [4.68, 8.64, 22.778], [-4.961, 7.285, 22.745], [-3.008, 10.014, 22.766], [7.547, 6.603, 22.774], [-4.459, 4.907, 22.75], [-2.558, 7.6, 22.748], [-0.591, 10.407, 22.779], [-1.594, 2.864, 22.761], [0.358, 5.598, 22.767], [2.269, 8.296, 22.76], [-7.403, 6.887, 22.738], [3.274, 3.604, 22.749], [5.142, 6.227, 22.789], [-3.017, 3.881, 24.545], [-1.105, 6.602, 24.522], [0.853, 9.358, 24.513], [-0.141, 1.833, 24.486], [1.804, 4.571, 24.538], [3.702, 7.265, 24.53], [-5.932, 5.911, 24.504], [-3.993, 8.65, 24.489], [6.594, 5.242, 24.564], [-3.507, 6.252, 24.502], [-1.574, 8.988, 24.456], [0.343, 11.74, 24.587], [-0.616, 4.225, 24.496], [1.304, 6.962, 24.532], [3.26, 9.661, 24.488], [2.27, 2.178, 24.373], [4.182, 4.871, 24.611], [6.116, 7.627, 24.517]]}}, {"contact_face": "(210)", "contact_strains_percent": [2.2, -3.0], "area_angstrom2": 79.8, "formula": "Ga40Ni81Sb39Si24", "electron_barrier_eV": 0.43, "hole_barrier_eV": 0.11, "interface_energy_J_per_m2": 1.11, "k_mesh": [4, 4, 1], "largest_force_eV_per_angstrom": 0.062, "relaxation_settled": true, "thickest_mixed_layer_angstrom": 0.8, "contact_atoms": 105, "contact_atoms_over_3.6_angstrom_from_the_semiconductors": 63, "structure_from_the_learned_potential": {"lattice_angstrom": [[4.336, 6.132, 0.0], [-8.672, 6.132, 0.0], [-3.084, -1.409, 41.608]], "species": ["Ni", "Ni", "Ni", "Ni", "Ni", "Ni", "Ni", "Ni", "Si", "Ni", "Si", "Si", "Ni", "Ni", "Ni", "Ni", "Ni", "Ni", "Si", "Si", "Si", "Ni", "Ni", "Ni", "Ni", "Ni", "Ni", "Ni", "Ni", "Ni", "Ga", "Ga", "Sb", "Ga", "Sb", "Ni", "Sb", "Ni", "Ga", "Sb", "Sb", "Ga", "Sb", "Ga", "Ga", "Sb", "Ga", "Sb", "Sb", "Ga", "Sb", "Ga", "Sb", "Ga", "Ga", "Sb", "Sb", "Sb", "Sb", "Ga", "Ga", "Ga", "Sb", "Sb", "Sb", "Ga", "Ga", "Ga", "Sb", "Sb", "Sb", "Ga", "Ga", "Ga", "Sb", "Sb", "Sb", "Ga", "Ga", "Ga", "Sb", "Sb", "Sb", "Ga", "Ga", "Ga", "Sb", "Sb", "Sb", "Ga", "Ga", "Ga", "Ga", "Sb", "Sb", "Ga", "Ga", "Sb", "Sb", "Ga", "Ga", "Ga", "Sb", "Sb", "Ga", "Sb", "Ni", "Sb", "Sb", "Ga", "Ga", "Ga", "Ni", "Ni", "Ni", "Ni", "Ni", "Ni", "Ni", "Ni", "Ni", "Si", "Si", "Si", "Ni", "Ni", "Ni", "Ni", "Ni", "Ni", "Si", "Si", "Si", "Ni", "Ni", "Ni", "Ni", "Ni", "Ni", "Ni", "Ni", "Ni", "Si", "Si", "Si", "Ni", "Ni", "Ni", "Ni", "Ni", "Ni", "Ni", "Ni", "Ni", "Si", "Si", "Si", "Ni", "Ni", "Ni", "Ni", "Ni", "Ni", "Ni", "Ni", "Ni", "Si", "Si", "Si", "Ni", "Ni", "Ni", "Ni", "Ni", "Ni", "Ni", "Ni", "Ni", "Si", "Si", "Si", "Ni", "Ni", "Ni"], "cartesian_positions_angstrom": [[-1.928, 9.967, -18.674], [-5.545, 7.954, -18.724], [3.797, 5.887, -18.644], [-2.655, 5.924, -18.704], [0.926, 7.927, -18.634], [0.249, 3.882, -18.69], [0.806, 1.612, -17.984], [-2.081, 3.665, -17.973], [-4.242, 9.799, -17.881], [-4.983, 5.698, -17.905], [1.536, 5.715, -17.839], [-1.354, 7.738, -17.826], [-7.305, 5.484, -17.155], [-1.497, 1.458, -17.115], [-4.361, 3.478, -17.098], [-3.679, 7.556, -17.13], [2.142, 3.443, -17.113], [-0.779, 5.482, -17.072], [-3.127, 5.326, -16.498], [-5.985, 7.356, -16.489], [-0.141, 3.231, -16.453], [-2.327, 9.364, -16.365], [3.408, 5.35, -16.26], [0.537, 7.362, -16.238], [0.523, 1.137, -15.639], [-4.678, 9.217, -15.575], [1.121, 5.005, -15.552], [-2.26, 3.293, -15.565], [-1.861, 7.014, -15.499], [-5.532, 5.27, -15.493], [2.447, 7.044, -14.757], [-4.189, 7.176, -14.578], [-0.308, 9.071, -14.499], [1.821, 2.926, -14.485], [-3.608, 11.201, -14.27], [-3.372, 5.054, -14.209], [-0.867, 5.079, -14.112], [-2.686, 8.901, -14.019], [-4.246, 6.046, -12.133], [2.181, 7.518, -12.06], [-6.449, 7.768, -12.013], [-8.566, 6.18, -11.803], [-2.26, 7.841, -11.81], [-0.126, 6.242, -11.744], [-2.201, 3.033, -9.869], [-4.332, 4.633, -9.838], [-6.465, 9.215, -9.8], [-0.022, 4.543, -9.748], [-4.307, 10.753, -9.689], [-2.147, 9.266, -9.638], [2.146, 7.679, -7.628], [-4.326, 6.124, -7.616], [-6.491, 7.682, -7.609], [0.003, 6.107, -7.593], [-0.006, 0.044, -7.558], [-2.153, 7.651, -7.556], [-4.336, 4.599, -5.42], [-4.336, 10.731, -5.42], [0.0, 4.599, -5.42], [-2.168, 9.198, -5.42], [-6.504, 9.198, -5.42], [-2.168, 3.066, -5.42], [-2.168, 7.665, -3.252], [-6.504, 7.665, -3.252], [-2.168, 1.533, -3.252], [-4.336, 6.132, -3.252], [-4.336, 12.264, -3.252], [0.0, 6.132, -3.252], [-4.336, 4.599, -1.084], [-4.336, 10.731, -1.084], [0.0, 4.599, -1.084], [-2.168, 9.198, -1.084], [-6.504, 9.198, -1.084], [-2.168, 3.066, -1.084], [-2.168, 7.665, 1.084], [-6.504, 7.665, 1.084], [-2.168, 1.533, 1.084], [-4.336, 6.132, 1.084], [4.336, 6.132, 1.084], [0.0, 6.132, 1.084], [-4.336, 4.599, 3.252], [-4.336, 10.731, 3.252], [0.0, 4.599, 3.252], [-2.168, 9.198, 3.252], [-6.504, 9.198, 3.252], [-2.168, 3.066, 3.252], [-2.168, 7.665, 5.42], [-6.504, 7.665, 5.42], [-2.168, 1.533, 5.42], [-4.336, 6.132, 5.42], [4.336, 6.132, 5.42], [0.0, 6.132, 5.42], [2.188, 3.142, 7.535], [-4.342, 4.493, 7.546], [-4.326, 10.772, 7.582], [-2.132, 3.061, 7.612], [-2.201, 9.133, 7.641], [0.014, 4.653, 7.645], [-6.469, 7.535, 9.538], [-0.156, 0.167, 9.675], [-4.384, 5.903, 9.75], [0.108, 6.239, 9.817], [-2.264, 7.598, 9.921], [-2.195, 1.827, 9.959], [-4.013, 10.823, 11.408], [-5.301, 8.428, 12.035], [-2.718, 8.893, 12.122], [0.886, 4.959, 12.213], [-5.224, 4.771, 12.283], [-1.838, 6.758, 12.685], [-2.452, 2.843, 12.702], [0.302, 0.892, 12.868], [-4.06, 6.906, 13.561], [-0.551, 8.718, 13.582], [1.632, 2.921, 13.573], [2.281, 6.632, 13.603], [-3.332, 10.885, 13.616], [-1.145, 4.781, 13.621], [-3.494, 4.575, 14.216], [-6.395, 6.707, 14.308], [-0.647, 2.519, 14.327], [3.051, 4.609, 14.493], [0.118, 6.649, 14.495], [-2.782, 8.717, 14.481], [-5.098, 8.55, 15.109], [-2.22, 6.426, 15.161], [-2.935, 2.347, 15.124], [0.689, 4.412, 15.181], [-5.774, 4.433, 15.154], [-0.035, 0.299, 15.193], [-4.501, 6.266, 15.859], [1.281, 2.165, 15.88], [-1.622, 4.2, 15.901], [-0.903, 8.304, 15.958], [-3.755, 10.338, 15.962], [2.001, 6.258, 15.997], [-3.219, 8.079, 16.719], [-3.884, 4.039, 16.65], [-0.326, 6.046, 16.738], [2.579, 4.006, 16.738], [-6.795, 6.077, 16.675], [-1.025, 1.994, 16.684], [-1.875, 9.957, 17.467], [3.896, 5.862, 17.507], [1.002, 7.917, 17.476], [-2.614, 5.864, 17.513], [-5.506, 7.91, 17.47], [0.278, 3.818, 17.499], [-4.916, 5.673, 18.231], [0.866, 1.584, 18.238], [-2.025, 3.629, 18.252], [-1.318, 7.708, 18.282], [-4.196, 9.741, 18.279], [1.571, 5.652, 18.3], [-3.612, 7.509, 19.059], [2.17, 3.423, 19.058], [-0.728, 5.469, 19.069], [-4.335, 3.432, 18.994], [-7.223, 5.472, 19.017], [-1.442, 1.383, 19.01], [-2.301, 9.366, 19.816], [3.475, 5.271, 19.824], [0.582, 7.324, 19.808], [-3.037, 5.267, 19.834], [-5.913, 7.322, 19.806], [-0.136, 3.232, 19.82], [-5.331, 5.088, 20.57], [0.458, 0.996, 20.567], [-2.438, 3.042, 20.577], [-1.72, 7.124, 20.626], [-4.609, 9.162, 20.61], [1.164, 5.084, 20.632], [-4.029, 6.917, 21.39], [1.754, 2.84, 21.387], [-1.15, 4.878, 21.399], [-0.393, 8.995, 21.336], [-3.3, 11.013, 21.359], [2.483, 6.949, 21.333], [-2.713, 8.772, 22.151], [3.054, 4.675, 22.156], [0.166, 6.736, 22.144], [-3.444, 4.691, 22.176], [-6.332, 6.735, 22.132], [-0.549, 2.641, 22.141]]}, "structure_relaxed_in_r2scan": {"lattice_angstrom": [[4.336, 6.132, 0.0], [-8.672, 6.132, 0.0], [-3.094, -1.398, 41.602]], "species": ["Ni", "Ni", "Ni", "Ni", "Ni", "Ni", "Ni", "Ni", "Si", "Ni", "Si", "Si", "Ni", "Ni", "Ni", "Ni", "Ni", "Ni", "Si", "Si", "Si", "Ni", "Ni", "Ni", "Ni", "Ni", "Ni", "Ni", "Ni", "Ni", "Ga", "Ga", "Sb", "Ga", "Sb", "Ni", "Sb", "Ni", "Ga", "Sb", "Sb", "Ga", "Sb", "Ga", "Ga", "Sb", "Ga", "Sb", "Sb", "Ga", "Sb", "Ga", "Sb", "Ga", "Ga", "Sb", "Sb", "Sb", "Sb", "Ga", "Ga", "Ga", "Sb", "Sb", "Sb", "Ga", "Ga", "Ga", "Sb", "Sb", "Sb", "Ga", "Ga", "Ga", "Sb", "Sb", "Sb", "Ga", "Ga", "Ga", "Sb", "Sb", "Sb", "Ga", "Ga", "Ga", "Sb", "Sb", "Sb", "Ga", "Ga", "Ga", "Ga", "Sb", "Sb", "Ga", "Ga", "Sb", "Sb", "Ga", "Ga", "Ga", "Sb", "Sb", "Ga", "Sb", "Ni", "Sb", "Sb", "Ga", "Ga", "Ga", "Ni", "Ni", "Ni", "Ni", "Ni", "Ni", "Ni", "Ni", "Ni", "Si", "Si", "Si", "Ni", "Ni", "Ni", "Ni", "Ni", "Ni", "Si", "Si", "Si", "Ni", "Ni", "Ni", "Ni", "Ni", "Ni", "Ni", "Ni", "Ni", "Si", "Si", "Si", "Ni", "Ni", "Ni", "Ni", "Ni", "Ni", "Ni", "Ni", "Ni", "Si", "Si", "Si", "Ni", "Ni", "Ni", "Ni", "Ni", "Ni", "Ni", "Ni", "Ni", "Si", "Si", "Si", "Ni", "Ni", "Ni", "Ni", "Ni", "Ni", "Ni", "Ni", "Ni", "Si", "Si", "Si", "Ni", "Ni", "Ni"], "cartesian_positions_angstrom": [[-1.9, 9.976, -18.676], [-5.534, 7.942, -18.714], [3.807, 5.891, -18.63], [-2.64, 5.931, -18.685], [0.947, 7.932, -18.625], [0.258, 3.875, -18.68], [0.819, 1.613, -17.975], [-2.066, 3.672, -17.97], [-4.232, 9.797, -17.886], [-4.968, 5.695, -17.867], [1.54, 5.717, -17.851], [-1.331, 7.745, -17.821], [-7.294, 5.479, -17.15], [-1.477, 1.459, -17.091], [-4.345, 3.485, -17.087], [-3.675, 7.552, -17.108], [2.158, 3.437, -17.119], [-0.767, 5.469, -17.044], [-3.104, 5.326, -16.5], [-5.992, 7.346, -16.498], [-0.127, 3.224, -16.454], [-2.332, 9.376, -16.373], [3.416, 5.347, -16.264], [0.561, 7.349, -16.239], [0.526, 1.103, -15.619], [-4.688, 9.216, -15.555], [1.149, 4.983, -15.54], [-2.282, 3.295, -15.57], [-1.842, 7.021, -15.488], [-5.565, 5.258, -15.441], [2.462, 7.06, -14.731], [-4.145, 7.165, -14.598], [-0.326, 9.071, -14.544], [1.814, 2.886, -14.47], [-3.656, 11.205, -14.242], [-3.372, 5.039, -14.18], [-0.857, 5.07, -14.134], [-2.693, 8.923, -14.024], [-4.302, 6.083, -12.105], [2.172, 7.54, -12.043], [-6.467, 7.803, -11.995], [-8.58, 6.175, -11.81], [-2.286, 7.84, -11.81], [-0.125, 6.25, -11.752], [-2.208, 3.029, -9.859], [-4.355, 4.615, -9.84], [-6.47, 9.241, -9.776], [-0.036, 4.553, -9.747], [-4.31, 10.773, -9.676], [-2.178, 9.255, -9.626], [2.138, 7.684, -7.626], [-4.335, 6.125, -7.621], [-6.494, 7.69, -7.609], [-0.003, 6.109, -7.591], [-0.012, 0.055, -7.553], [-2.159, 7.648, -7.552], [-4.336, 4.599, -5.42], [-4.336, 10.731, -5.42], [0.0, 4.599, -5.42], [-2.168, 9.198, -5.42], [-6.504, 9.198, -5.42], [-2.168, 3.066, -5.42], [-2.168, 7.665, -3.252], [-6.504, 7.665, -3.252], [-2.168, 1.533, -3.252], [-4.336, 6.132, -3.252], [-4.336, 12.264, -3.252], [0.0, 6.132, -3.252], [-4.336, 4.599, -1.084], [-4.336, 10.731, -1.084], [0.0, 4.599, -1.084], [-2.168, 9.198, -1.084], [-6.504, 9.198, -1.084], [-2.168, 3.066, -1.084], [-2.168, 7.665, 1.084], [-6.504, 7.665, 1.084], [-2.168, 1.533, 1.084], [-4.336, 6.132, 1.084], [4.336, 6.132, 1.084], [0.0, 6.132, 1.084], [-4.336, 4.599, 3.252], [-4.336, 10.731, 3.252], [0.0, 4.599, 3.252], [-2.168, 9.198, 3.252], [-6.504, 9.198, 3.252], [-2.168, 3.066, 3.252], [-2.168, 7.665, 5.42], [-6.504, 7.665, 5.42], [-2.168, 1.533, 5.42], [-4.336, 6.132, 5.42], [4.336, 6.132, 5.42], [0.0, 6.132, 5.42], [2.186, 3.116, 7.563], [-4.348, 4.478, 7.526], [-4.331, 10.772, 7.58], [-2.146, 3.046, 7.602], [-2.212, 9.126, 7.633], [0.004, 4.633, 7.64], [-6.481, 7.483, 9.566], [-0.205, 0.142, 9.691], [-4.393, 5.853, 9.753], [0.061, 6.238, 9.796], [-2.298, 7.605, 9.897], [-2.232, 1.834, 9.961], [-4.031, 10.799, 11.407], [-5.32, 8.409, 12.073], [-2.71, 8.903, 12.091], [0.994, 5.002, 12.231], [-5.247, 4.786, 12.32], [-1.817, 6.796, 12.694], [-2.449, 2.85, 12.687], [0.32, 0.906, 12.87], [-4.039, 6.909, 13.574], [-0.527, 8.744, 13.581], [1.63, 2.93, 13.603], [2.322, 6.682, 13.621], [-3.296, 10.906, 13.601], [-1.113, 4.806, 13.601], [-3.465, 4.572, 14.232], [-6.384, 6.71, 14.305], [-0.656, 2.537, 14.333], [3.053, 4.621, 14.496], [0.134, 6.654, 14.511], [-2.779, 8.733, 14.458], [-5.102, 8.55, 15.128], [-2.213, 6.437, 15.17], [-2.942, 2.351, 15.122], [0.686, 4.428, 15.182], [-5.765, 4.443, 15.159], [-0.028, 0.298, 15.182], [-4.494, 6.262, 15.869], [1.278, 2.164, 15.904], [-1.629, 4.21, 15.91], [-0.911, 8.312, 15.946], [-3.75, 10.337, 15.941], [2.003, 6.262, 16.006], [-3.219, 8.086, 16.703], [-3.884, 4.036, 16.658], [-0.326, 6.06, 16.739], [2.587, 4.017, 16.732], [-6.796, 6.081, 16.677], [-1.023, 1.997, 16.673], [-1.877, 9.962, 17.474], [3.904, 5.864, 17.512], [0.997, 7.927, 17.481], [-2.617, 5.87, 17.519], [-5.504, 7.912, 17.483], [0.281, 3.824, 17.491], [-4.914, 5.678, 18.24], [0.866, 1.592, 18.241], [-2.019, 3.634, 18.252], [-1.318, 7.72, 18.275], [-4.188, 9.751, 18.267], [1.572, 5.656, 18.303], [-3.611, 7.515, 19.061], [2.171, 3.429, 19.057], [-0.728, 5.477, 19.07], [-4.33, 3.439, 18.999], [-7.222, 5.479, 19.026], [-1.439, 1.389, 19.005], [-2.299, 9.375, 19.816], [3.479, 5.277, 19.826], [0.583, 7.332, 19.809], [-3.033, 5.268, 19.844], [-5.919, 7.325, 19.819], [-0.133, 3.239, 19.822], [-5.331, 5.096, 20.571], [0.457, 1.001, 20.569], [-2.438, 3.046, 20.577], [-1.717, 7.132, 20.623], [-4.606, 9.166, 20.597], [1.164, 5.091, 20.636], [-4.026, 6.918, 21.392], [1.757, 2.852, 21.393], [-1.148, 4.884, 21.403], [-0.392, 9.011, 21.336], [-3.299, 11.016, 21.376], [2.484, 6.957, 21.332], [-2.714, 8.78, 22.137], [3.059, 4.681, 22.152], [0.162, 6.746, 22.142], [-3.442, 4.699, 22.198], [-6.328, 6.75, 22.151], [-0.544, 2.644, 22.149]]}}], "notes_on_the_results": {"notes": ["the chemical potentials given are in the middle of the range that the two crystals allow; the search could add or remove atoms at those, as if from a reservoir, and the interface energy includes what that gained; had the two crystals been their only source, with pure elements left over, the same cells would give about 1.3 J/m², or less if those elements reacted in turn", "at electron barriers under 0.20 eV the Fermi level is inside r²SCAN's own conduction band, whose electrons may hold the barrier up", "the calculated gap is 0.2 to 0.4 eV narrower than the measured one"]}, "run_times": ["structure search with the learned potential PET-MAD, 3 runs (116 to 260 atoms): 716 to 1,481 s each on 16 vCPUs (AMD EPYC).", "r²SCAN relaxation in our DFT code, 2 runs (116 to 184 atoms): 116 to 381 s each on 16 vCPUs (AMD EPYC).", "r²SCAN single point in our DFT code (116 atoms): 1,012 s on 16 vCPUs (AMD EPYC).", "r²SCAN relaxation in our DFT code (260 atoms): 405 s on 60 vCPUs (AMD EPYC).", "r²SCAN single point in our DFT code, 2 runs (184 to 260 atoms): 271 to 836 s each on 60 vCPUs (AMD EPYC)."]}